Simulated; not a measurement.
{"formula": "HfCu6Zn6", "space_group": "Immm", "property": "plasma frequency and Fermi velocity", "method": {"name": "r²SCAN", "program": "The DFT code and BoltzTraP2 26.3.1", "known_error": "In our tests on 28 metals, its plasma frequencies missed the measured ones by 13% in the median and were mostly too high, most of all in the magnets Fe and FeSn, at 1.7 and 2.6 times the measured."}, "caution": "Some of these results are doubtful; see the notes after them.", "values": {"plasma_frequency_eV": null, "rms_fermi_velocity_1e5_m_per_s": null, "resistivity_times_mean_free_path_1e-16_ohm_m2": null}, "structure": {"cell": {"a": 4.821, "b": 8.415, "c": 8.545}, "sites": [["Hf", "2a", 0, 0, 0], ["Cu", "4h", 0, 0.2807, 0.5], ["Cu", "8k", 0.25, 0.25, 0.25], ["Zn", "4g", 0, 0.3437, 0], ["Zn", "4i", 0, 0, 0.3481], ["Zn", "4j", 0.5, 0, 0.1988]], "relaxed_in": "r²SCAN", "starting_structure": "a calculated one from the Alexandria database"}, "ground_state": {"method": "r²SCAN", "program": "dft", "energy_above_hull_meV_per_atom": 24, "magnetic_order": "none"}, "notes_on_the_results": {"notes": ["BoltzTraP2 interpolated the bands from 1408 irreducible k-points. The sums over the Fermi surface are at 300 K, without spin–orbit coupling. The plasma frequency is Drude's, unscreened. All electrons are taken to have one mean free path λ, which isn't calculated. Correlations that make electrons heavier are left out. The figures below failed a check, so they are only a guide, and aren't given as values.", "The plasma frequency is 4.94 eV along a, 4.42 along c and 4.16 along b, with a root mean square of 4.52. The root-mean-square velocity is 4.87 × 10⁵ m/s.", "The resistivity times λ is 11.5 × 10⁻¹⁶ Ω m² along a, 13.3 along c and 14.6 along b, with a harmonic mean of 13.0.", "These figures aren't settled: between the two densest k-meshes that were used, the lowest, the middle and the highest plasma frequency differ by 0.34, 0.30 and 0.21 eV, and their root mean square by 6%.", "A check of the slopes at some points suggests that the interpolation makes the plasma frequency about 4% too low."]}, "run_times": {"this_property": ["r²SCAN single point with band energies, 8 runs (13 atoms, 256 k-points): from 12 s (bands at 89 k-points) to 38 s (bands at 704 k-points) on 16 vCPUs, summing to 3.5 min.", "BoltzTraP2, band interpolation and Boltzmann transport, 4 runs (13 atoms, 7 bands): from 5 s (89 irreducible k-points) to 17 s (1,408 irreducible k-points) on 4 vCPUs (AMD EPYC), summing to 35 s.", "Together these used 58 vCPU-minutes."]}}